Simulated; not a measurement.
{"material": "amorphous SiO₂/largely crystalline HfO₂ with an oxide layer of 75% Be and 25% Ce", "family": "dipole layers between amorphous silica and largely crystalline hafnia", "design": {"dopant": "Be", "codopant": "Ce", "share": 25}, "added_cations_1e14_per_cm2": {"Be": 5.44, "Ce": 1.81}, "method": "Learned potentials made this structure. NEP89 quenched the two films, and PET-MAD relaxed them, and then, with every mass set to 25 u, melted the middle of the stack at 5000 K, held it at 3200 K for 4.5 ps, cooled it to 1400 K in 9 ps and then to 100 K, and relaxed it. r²SCAN at 500 eV (PAW, Γ point, dipole correction) then relaxed it for up to 12 steps, towards 0.12 eV/Å. Atoms tagged 0 stayed where the potentials put them, and those tagged 2 moved as one body. The undoped stacks' and crystalline oxides' values were calculated beforehand in the DFT code, with the same PAW files. A threshold shift is the vacuum step of a blank, which is the same stack with a layer of HfO₂, less this stack's.", "check_against_measurements": "This method missed its check: for six elements, differences between mean shifts were 0.32 V off, where 0.25 was allowed and predicting no change gives 0.44. That supports a large change's direction, and not its size. The other quantities are unchecked. No measured shift was compared for Be. No measured shift was compared for Ce.", "limits": "There is no silicon channel, gate metal or fixed charge, and the layer was put at the interface by hand. The potentials have no explicit long-range electrostatics. PET-MAD's energies favour large dipoles more than r²SCAN's do, so it probably exaggerates differences between layers. The slab's free faces can set its gap. The melt's height is fixed by an assumed volume for each oxide, which the added thickness mostly repeats.", "note": "This is one small glass. Its step scatters from glass to glass by 0.6 to 1.2 V, depending on the layer, so only the mean of many is a prediction. A state's shares are as the DFT code divides it among the atoms, and another division would give other shares.", "zero_of_the_shifts": "The blank only adds HfO₂ to HfO₂, which should shift nothing, yet its vacuum step lies 0.26 ± 0.05 V from that of the stack with no layer, for an unknown cause. So the zero of these shifts is unsure by about that much, and those from the blank were mostly more negative than the measured ones. This layer's mean shift is negative from the blank and positive from the stack with no layer, so the calculation doesn't show which way it moves a threshold.", "threshold_shift_of_all_cells_V": {"mean": -0.1, "standard_error": 0.067, "cells": 124, "mean_from_the_stack_with_no_layer": 0.153}, "r2SCAN": {"vacuum_step_hafnia_less_silica_eV": -2.03, "slab_gap_eV": 0.959, "highest_filled_state_shares": {"Si": 0.05, "O": 0.92, "Hf": 0.0, "Be": 0.02, "Ce": 0.02}, "lowest_empty_state_shares": {"Si": 0.0, "O": 0.04, "Hf": 0.0, "Be": 0.0, "Ce": 0.96}, "threshold_shift_V": 0.789, "largest_force_left_eV_per_angstrom": 0.059, "dopants": {"Be": {"effective_coordination_number": 3.43, "oxygen_bond_angstrom": 1.592, "share_of_its_oxygens_on_Si": 0.62, "share_of_its_oxygens_on_Hf": 0.48}, "Ce": {"effective_coordination_number": 3.95, "oxygen_bond_angstrom": 2.178, "share_of_its_oxygens_on_Si": 0.8, "share_of_its_oxygens_on_Hf": 0.2}}, "Si_O_Si_bridges": 39, "oxygens_on_one_Si": 18, "O_O_bonds": 0}, "structure_from_the_learned_potentials": {"cell_angstrom": [10.5, 10.5, 28.0], "elements": "Si Si O O O O Si Si O Si Si Si O O Si O O O O O Si Si Si O Si Si O O Si Si O Si O O O O O Si Si O O O O O O O O O O O Si O Si O O O Si O O O Si O O O O O O O O Si Si O O O O O Hf Hf Hf O O O Hf O O O O O Hf O Hf O Hf O O O O Hf O O Hf O Hf Hf Hf O O Hf Hf O Hf O O O O O Hf O O O O O Hf Hf Hf O Hf O Hf O O O O O O Hf O O O O O Hf O Hf Be O O O O Be O O Be Ce Ce O Be O O O Be Be", "tags": "111011101000100000101010100111110001000011100110010010100101111001100101112111111212122221212121122212221112112222121112212121122211112222221121111111111111111111", "positions_angstrom": [[2.532, 3.869, 12.193], [8.439, 0.722, 9.133], [2.332, 5.796, 9.532], [2.651, 1.291, 7.173], [1.156, 3.757, 11.478], [5.95, 8.104, 12.471], [3.086, 6.278, 14.196], [8.625, 1.405, 6.064], [8.175, 8.155, 17.841], [2.862, 2.906, 7.104], [1.826, 6.92, 8.457], [10.411, 3.842, 6.014], [2.55, 5.006, 13.344], [6.499, 3.457, 7.337], [7.624, 4.631, 7.381], [4.256, 3.054, 6.182], [7.015, 5.874, 6.557], [8.949, 10.359, 5.641], [8.398, 7.57, 12.421], [7.37, 8.236, 5.516], [0.188, 10.319, 10.971], [3.783, 0.12, 7.211], [3.593, 4.766, 9.583], [3.461, 9.398, 6.18], [7.039, 7.405, 11.528], [7.291, 8.768, 8.722], [8.755, 1.414, 7.707], [7.496, 6.637, 15.555], [10.078, 7.53, 12.501], [6.548, 4.846, 9.999], [6.291, 3.407, 10.725], [5.634, 0.22, 15.649], [2.096, 7.242, 5.311], [6.136, 8.044, 7.832], [7.091, 1.838, 5.578], [7.82, 1.843, 12.775], [9.135, 4.276, 6.927], [0.604, 6.722, 5.798], [6.324, 7.329, 6.368], [3.176, 3.6, 8.562], [5.869, 1.293, 16.887], [0.062, 8.935, 11.831], [8.818, 10.283, 14.27], [7.843, 4.937, 8.945], [9.776, 2.42, 5.432], [7.439, 8.047, 10.118], [1.649, 8.327, 9.22], [1.421, 3.504, 6.597], [3.222, 7.095, 7.633], [6.749, 5.849, 11.254], [3.409, 7.758, 6.155], [8.639, 8.682, 7.763], [4.738, 4.141, 15.517], [4.869, 7.239, 5.646], [3.74, 8.728, 10.968], [10.0, 7.893, 5.533], [8.78, 8.806, 6.114], [1.736, 10.486, 10.494], [7.026, 10.352, 8.97], [5.123, 5.261, 9.264], [8.985, 2.226, 11.667], [3.133, 2.514, 12.944], [8.304, 1.883, 10.218], [5.224, 0.85, 6.986], [3.758, 9.966, 8.672], [9.195, 3.787, 11.812], [3.733, 4.176, 11.113], [0.204, 5.249, 5.177], [0.657, 6.54, 7.415], [2.783, 9.364, 9.876], [5.748, 2.313, 6.465], [9.662, 10.286, 9.691], [3.595, 2.901, 15.494], [6.227, 2.596, 19.122], [7.862, 2.518, 22.817], [6.566, 9.497, 16.164], [10.236, 0.584, 15.45], [4.684, 4.356, 18.709], [4.38, 7.984, 18.797], [8.972, 2.371, 18.538], [3.593, 6.114, 18.993], [2.612, 6.023, 22.811], [9.977, 7.761, 18.656], [10.304, 2.521, 22.76], [1.909, 6.643, 15.279], [7.864, 6.017, 22.812], [2.606, 9.522, 22.815], [10.258, 7.774, 20.803], [9.009, 7.77, 22.39], [1.278, 2.028, 15.151], [6.422, 9.518, 21.29], [0.955, 2.645, 19.109], [9.01, 0.767, 22.392], [9.478, 0.087, 17.181], [7.535, 4.265, 21.0], [5.764, 4.129, 16.849], [0.261, 7.334, 16.908], [3.756, 0.769, 22.39], [5.008, 0.768, 20.805], [7.537, 0.766, 21.004], [2.11, 2.833, 17.063], [5.009, 7.767, 20.803], [3.756, 7.771, 22.387], [3.758, 4.27, 22.392], [10.448, 0.845, 18.707], [6.148, 9.617, 19.056], [2.912, 7.91, 17.341], [1.173, 6.023, 21.284], [7.38, 6.224, 17.581], [6.226, 5.658, 19.16], [6.422, 6.017, 21.289], [7.536, 7.769, 21.002], [5.008, 4.268, 20.807], [10.26, 0.769, 20.804], [0.636, 9.453, 19.169], [10.305, 6.022, 22.757], [1.988, 6.112, 17.397], [5.749, 7.572, 17.524], [3.655, 2.441, 18.473], [2.286, 7.773, 20.996], [2.287, 0.772, 20.999], [0.733, 4.322, 17.108], [6.421, 2.515, 21.29], [7.52, 2.654, 17.14], [1.17, 9.522, 21.285], [1.506, 0.848, 17.353], [4.986, 0.933, 18.741], [10.3, 9.522, 22.759], [1.173, 2.521, 21.287], [2.611, 2.522, 22.816], [8.427, 1.93, 15.523], [8.377, 4.438, 17.198], [8.898, 6.033, 18.985], [5.72, 3.675, 14.278], [5.047, 9.518, 22.758], [9.009, 4.266, 22.387], [5.053, 2.518, 22.764], [5.055, 6.022, 22.763], [7.858, 9.518, 22.823], [2.287, 4.271, 21.0], [3.626, 9.949, 18.493], [9.925, 4.274, 18.654], [10.259, 4.267, 20.802], [2.55, 9.733, 16.674], [4.34, 8.155, 12.241], [4.048, 10.394, 15.604], [10.113, 7.636, 14.143], [4.31, 5.645, 15.108], [3.512, 7.535, 13.356], [7.816, 1.111, 14.192], [3.265, 4.554, 17.18], [10.209, 1.12, 11.864], [2.596, 2.366, 14.386], [5.668, 2.62, 12.53], [7.828, 8.309, 14.584], [0.081, 6.192, 11.861], [10.438, 4.662, 11.687], [0.999, 9.429, 15.438], [6.199, 0.756, 14.25], [0.884, 6.064, 19.131], [6.757, 8.884, 17.686], [0.654, 7.718, 15.333]]}, "structure_after_r2SCAN": {"cell_angstrom": [10.5, 10.5, 28.0], "elements": "Si Si O O O O Si Si O Si Si Si O O Si O O O O O Si Si Si O Si Si O O Si Si O Si O O O O O Si Si O O O O O O O O O O O Si O Si O O O Si O O O Si O O O O O O O O Si Si O O O O O Hf Hf Hf O O O Hf O O O O O Hf O Hf O Hf O O O O Hf O O Hf O Hf Hf Hf O O Hf Hf O Hf O O O O O Hf O O O O O Hf Hf Hf O Hf O Hf O O O O O O Hf O O O O O Hf O Hf Be O O O O Be O O Be Ce Ce O Be O O O Be Be", "tags": "111011101000100000101010100111110001000011100110010010100101111001100101112111111212122221212121122212221112112222121112212121122211112222221121111111111111111111", "positions_angstrom": [[2.5, 3.952, 12.167], [8.427, 0.734, 9.125], [2.334, 5.806, 9.534], [2.651, 1.291, 7.173], [1.143, 3.854, 11.416], [5.909, 8.153, 12.436], [2.988, 6.388, 14.169], [8.625, 1.405, 6.064], [8.031, 8.365, 17.794], [2.862, 2.906, 7.104], [1.826, 6.92, 8.457], [10.411, 3.842, 6.014], [2.502, 5.099, 13.307], [6.499, 3.457, 7.337], [7.624, 4.631, 7.381], [4.256, 3.054, 6.182], [7.015, 5.874, 6.557], [8.949, 10.359, 5.641], [8.339, 7.615, 12.417], [7.37, 8.236, 5.516], [0.154, 10.367, 10.975], [3.783, 0.12, 7.211], [3.593, 4.779, 9.567], [3.461, 9.398, 6.18], [7.0, 7.418, 11.517], [7.291, 8.768, 8.722], [8.755, 1.414, 7.707], [7.374, 6.793, 15.513], [10.01, 7.596, 12.511], [6.539, 4.873, 9.98], [6.273, 3.425, 10.688], [5.505, 0.384, 15.599], [2.096, 7.242, 5.311], [6.136, 8.044, 7.832], [7.091, 1.838, 5.578], [7.713, 1.935, 12.705], [9.135, 4.276, 6.927], [0.604, 6.722, 5.798], [6.324, 7.329, 6.368], [3.176, 3.6, 8.562], [5.731, 1.468, 16.822], [0.019, 8.99, 11.838], [8.683, 10.429, 14.23], [7.843, 4.937, 8.945], [9.776, 2.42, 5.432], [7.425, 8.047, 10.115], [1.645, 8.331, 9.218], [1.421, 3.504, 6.597], [3.222, 7.095, 7.633], [6.712, 5.863, 11.252], [3.409, 7.758, 6.155], [8.639, 8.682, 7.763], [4.674, 4.251, 15.388], [4.869, 7.239, 5.646], [3.718, 8.815, 10.973], [10.0, 7.893, 5.533], [8.78, 8.806, 6.114], [1.703, 10.522, 10.484], [7.026, 10.352, 8.97], [5.116, 5.288, 9.248], [8.928, 2.285, 11.63], [3.062, 2.592, 12.934], [8.277, 1.92, 10.182], [5.224, 0.85, 6.986], [3.758, 9.966, 8.672], [9.179, 3.836, 11.779], [3.738, 4.201, 11.108], [0.204, 5.249, 5.177], [0.657, 6.54, 7.415], [2.75, 9.394, 9.862], [5.748, 2.313, 6.465], [9.64, 10.306, 9.696], [3.487, 3.075, 15.468], [6.057, 2.804, 19.064], [7.667, 2.736, 22.756], [6.449, 9.669, 16.094], [10.11, 0.756, 15.372], [4.521, 4.543, 18.642], [4.233, 8.184, 18.718], [8.812, 2.562, 18.468], [3.436, 6.335, 18.932], [2.417, 6.24, 22.75], [9.828, 7.96, 18.598], [10.109, 2.739, 22.699], [1.796, 6.783, 15.221], [7.669, 6.234, 22.751], [2.41, 9.74, 22.753], [10.062, 7.991, 20.742], [8.814, 7.988, 22.329], [1.169, 2.195, 15.094], [6.227, 9.736, 21.228], [0.783, 2.858, 19.045], [8.814, 0.985, 22.331], [9.341, 0.288, 17.102], [7.34, 4.482, 20.939], [5.611, 4.262, 16.769], [0.127, 7.537, 16.856], [3.561, 0.987, 22.329], [4.813, 0.986, 20.744], [7.342, 0.983, 20.943], [1.948, 3.04, 17.019], [4.813, 7.985, 20.742], [3.561, 7.988, 22.326], [3.563, 4.488, 22.33], [10.292, 1.048, 18.64], [5.995, 9.824, 18.991], [2.776, 8.114, 17.257], [0.977, 6.24, 21.223], [7.233, 6.431, 17.541], [6.053, 5.859, 19.09], [6.227, 6.234, 21.228], [7.341, 7.987, 20.941], [4.813, 4.486, 20.746], [10.064, 0.987, 20.743], [0.466, 9.658, 19.112], [10.11, 6.24, 22.696], [1.846, 6.312, 17.36], [5.611, 7.782, 17.458], [3.494, 2.621, 18.424], [2.091, 7.991, 20.934], [2.092, 0.99, 20.937], [0.559, 4.523, 17.047], [6.226, 2.733, 21.229], [7.38, 2.842, 17.07], [0.974, 9.74, 21.224], [1.354, 1.043, 17.306], [4.831, 1.136, 18.68], [10.105, 9.74, 22.698], [0.978, 2.739, 21.226], [2.416, 2.74, 22.754], [8.277, 2.112, 15.448], [8.208, 4.63, 17.157], [8.74, 6.238, 18.931], [5.608, 3.777, 14.136], [4.852, 9.736, 22.696], [8.814, 4.484, 22.326], [4.858, 2.736, 22.702], [4.86, 6.24, 22.702], [7.662, 9.736, 22.761], [2.092, 4.489, 20.939], [3.468, 10.158, 18.433], [9.759, 4.476, 18.584], [10.064, 4.485, 20.74], [2.408, 9.941, 16.623], [4.305, 8.216, 12.225], [3.92, 10.559, 15.546], [9.99, 7.761, 14.144], [4.208, 5.766, 15.092], [3.464, 7.631, 13.337], [7.69, 1.26, 14.148], [3.068, 4.73, 17.193], [10.15, 1.172, 11.863], [2.51, 2.501, 14.373], [5.537, 2.598, 12.428], [7.693, 8.439, 14.517], [0.034, 6.253, 11.897], [10.412, 4.728, 11.679], [0.866, 9.611, 15.376], [6.066, 0.909, 14.189], [0.718, 6.278, 19.081], [6.615, 9.079, 17.623], [0.545, 7.88, 15.301]]}, "run_times": ["melt and quench of 2 cells with the learned potential PET-MAD, 64 runs (162 atoms): 1,854 to 4,591 s each on 4 vCPUs (AMD EPYC, Intel Xeon).", "r²SCAN relaxation, 128 runs (162 atoms): 320 to 6,192 s each on 16 vCPUs (AMD EPYC, Intel Xeon).", "HSE06 single point, 4 runs (162 atoms): 455 to 1,738 s each on 16 vCPUs (AMD EPYC, Intel Xeon)."]}